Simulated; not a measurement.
{"material": "amorphous Bi₅₉Nb₄₁ oxide", "nominal_atomic_percent": {"Bi": 20.27, "Nb": 14.09, "O": 65.64}, "how_its_cells_were_made": "The learned potential PET-MAD-S 1.6 cooled 6 melts of about 99 atoms (starting temperature 3700 to 4300 K) at 82 to 94 K/ps, with its pressure corrected to DFT's, to 45% of their starting temperature, and then to 300 K in a few ps. VASP, in r²SCAN+rVV10 without spin, then relaxed each glass's atoms and volume at 0 K. Springs kept the hot anions from pairing. So fast a quench leaves more disorder than a real glass has, and the composition may really crystallise or unmix.", "cell": "Number 2 of 6. One cell's values scatter about the glass's.", "atoms_in_the_cell": {"Bi": 20, "Nb": 14, "O": 65}, "structure": {"method": "A learned potential's quench, last relaxed in r²SCAN+rVV10 by our DFT code.", "cubic_cell_side_angstrom": 11.411, "positions_angstrom": {"Bi": [[2.75, 9.42, 6.5], [10.74, 10.93, 2.38], [10.08, 6.96, 8.25], [6.68, 1.53, 10.95], [10.39, 7.32, 1.36], [9.26, 3.38, 1.46], [3.72, 11.16, 0.58], [1.88, 1.04, 9.25], [4.03, 8.87, 3.12], [5.06, 3.67, 1.62], [3.45, 4.02, 6.37], [8.11, 8.34, 4.64], [7.87, 3.79, 6.95], [6.45, 9.07, 8.76], [7.64, 0.25, 4.34], [4.14, 7.53, 0.21], [0.94, 0.61, 5.76], [3.89, 3.8, 9.63], [2.07, 5.76, 2.99], [9.59, 10.2, 7.26]], "Nb": [[0.65, 5.12, 10.9], [5.86, 5.85, 4.81], [5.32, 1.25, 6.92], [0.2, 8.11, 4.92], [7.11, 5.66, 10.27], [10.69, 4.41, 4.96], [7.24, 9.9, 1.12], [0.11, 3.77, 7.95], [7.29, 6.32, 2.02], [2.46, 6.88, 8.61], [3.79, 1.02, 4.09], [0.65, 9.52, 10.28], [1.19, 2.48, 2.02], [10.08, 1.52, 9.56]], "O": [[3.67, 8.23, 8.58], [6.17, 7.24, 9.79], [8.89, 0.32, 8.94], [8.91, 5.86, 2.81], [2.84, 9.24, 1.36], [2.09, 11.25, 7.49], [10.01, 8.1, 6.22], [8.92, 10.74, 1.34], [2.61, 10.93, 4.87], [2.31, 10.45, 10.21], [1.42, 7.82, 10.04], [1.93, 1.73, 3.66], [9.16, 2.28, 11.03], [8.35, 5.75, 8.88], [3.53, 1.83, 5.94], [2.02, 1.2, 0.96], [6.26, 0.14, 1.08], [4.65, 2.1, 11.3], [8.02, 7.98, 1.29], [11.1, 9.19, 0.43], [2.1, 3.35, 7.98], [2.51, 3.9, 1.91], [0.03, 0.29, 10.24], [10.64, 8.6, 3.44], [0.47, 3.34, 6.0], [7.05, 9.81, 10.63], [3.75, 6.79, 2.17], [5.41, 8.91, 1.29], [0.29, 3.32, 9.89], [5.88, 6.03, 0.59], [7.14, 1.75, 6.74], [6.14, 4.16, 9.82], [8.48, 8.73, 8.33], [1.57, 7.42, 7.05], [0.98, 6.31, 1.26], [0.59, 9.77, 5.94], [7.03, 2.77, 1.21], [10.8, 1.66, 2.02], [8.95, 3.67, 5.08], [7.1, 9.95, 3.21], [10.34, 5.09, 6.93], [1.94, 8.11, 4.23], [0.07, 3.8, 3.42], [2.53, 5.53, 10.52], [9.78, 11.28, 4.25], [10.58, 6.23, 10.77], [4.74, 2.88, 7.84], [11.36, 6.2, 4.69], [4.08, 11.18, 2.71], [3.73, 5.46, 8.12], [6.31, 4.89, 3.1], [7.04, 6.86, 5.91], [0.15, 1.56, 8.02], [0.07, 3.84, 0.83], [11.06, 9.38, 8.75], [6.41, 7.35, 3.42], [5.17, 0.04, 8.21], [5.8, 4.23, 5.8], [4.67, 2.45, 3.31], [7.68, 10.12, 5.88], [4.13, 6.31, 4.95], [0.65, 5.48, 8.78], [9.65, 3.01, 8.26], [5.3, 0.28, 5.2], [8.24, 5.25, 0.37]]}}, "density": {"method": "The volume that VASP's r²SCAN+rVV10 gave after the learned potential's quench.", "known_error": "It was 4% from the measured density (root mean square) in 45 oxide glasses and dense films.", "g_per_cm3": 7.29}, "thermal_conductivity": {"method": "Calculated by the harmonic theory of Allen and Feldman, in r²SCAN+rVV10 without spin, by our plane-wave PAW DFT code. That relaxed the cell's atoms again at its volume, to 0.003 eV/Å, and found its force constants by perturbation theory, at 500 eV and Γ. They were interpolated to 4×4×4 wavevectors, with the long-ranged forces of the Born charges. A mode's diffusivity sums its couplings to the others by the heat flux, and we gave that sum's delta function a Gaussian's standard deviation of 0.94 meV, which is four spacings of the lower half of the modes. The modes have Bose–Einstein statistics, and the structure is frozen at every temperature. Anharmonicity, the long free paths of sound waves, any electrons' heat and a film's interfaces are left out.", "known_error": "It usually reads low, and it failed its check on films. For about 55 bulk oxide glasses at room temperature, it gave a median 0.8 of the measured value, and 0.65 to 1.1 for eight in ten. About a quarter of those were measured as diffusivities, which we multiplied by our own heat capacities. For 19 oxide and nitride films the median was 0.8 too, but that range was 0.5 to 1.6, and it predicted the changes between one laboratory's films no better than assuming none. In–Zn and In–Ga–Zn oxides read 0.45 to 0.75, and no oxide of Hf or Zr could be checked. Other temperatures are nearly unchecked, and the cold values can be much lower still, as Si₃N₄'s was at 100 K.", "at_300_k_w_per_m_k": 0.641, "along_x_y_and_z_at_300_k_w_per_m_k": [0.607, 0.704, 0.611], "by_temperature_w_per_m_k": {"100 K": 0.331, "150 K": 0.449, "200 K": 0.535, "250 K": 0.597, "300 K": 0.641, "400 K": 0.696, "500 K": 0.727, "600 K": 0.746}}, "dielectric_response": {"method": "Perturbation theory in r²SCAN+rVV10 by our DFT code, on a shifted 2×2×2 mesh, with the ions' part from the harmonic modes at Γ. One soft mode can dominate that part in a cell.", "known_error": "These weren't themselves checked against measurements. In 356 oxide cells both constants were a median 2% above those of a method in VASP, whose static constant erred by about 25% against measured oxides. That one was 1.6 to 1.8 times too high for five of nine films with much La or Zr, and only 0.4 to 0.6 of the four highest measured constants, those of Nb₂O₅, SrTa₂O₆, LaLuO₃ and a bismuth borate.", "electronic_dielectric_constant": 5.3, "static_dielectric_constant": 40.6, "mean_born_charges_e": {"Bi": 4.47, "Nb": 5.99, "O": -2.67}}, "run_times": ["r²SCAN+rVV10 relaxation, perturbation theory with a field and Allen–Feldman sums in our DFT code (99 atoms): 911 s on 16 vCPUs (AMD EPYC)."]}